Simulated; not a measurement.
{"formula": "Y4AgZn", "space_group": "P4/mmm", "property": "magnetic ground state among collinear orders", "method": {"name": "r²SCAN", "program": "dft", "known_error": "On metals with no moment on V to Ni or in an f shell in our tests, it told rightly whether a magnet has a net moment or is an antiferromagnet in 4 of 7, gave moments to 7 of 18 that have no magnetic order, and made weak magnets' moments several times too large. Its competing phases and elements may have used any of our builds. Put on one zero, their energies agreed within 0.13 meV per atom in nine of ten, but about one magnetic run in fifty ended in another state."}, "notes": ["The moments are spins alone, and a site's is that within a sphere whose radius is about 0.4 of its atom's shortest bond.", "A label such as Y1 counts that element's sites, in the structure's order.", "The polarisation is averaged over about 0.1 eV.", "r²SCAN can give a metal moments that are too large, or that the real one lacks, and can choose the wrong order."], "caution": "Some of these results are doubtful; see the notes after them.", "values": {"magnetic_order": "ferromagnetic", "kind_of_order_is_decided_in_this_method": false, "net_moment_μB_per_formula_unit": 2.27, "magnetisation_T": 0.16, "site_moments_μB": {"Y1": 0.24, "Y2": 0.25}, "spin_polarisation_at_fermi_level_percent": 14, "list_of_orders": [{"order": "parallel spins", "energy_meV_per_magnetic_atom": 0}, {"order": "spins opposed in none of the Y1–Y1 pairs at 3.54 Å, half at 3.60 Å and all of the Y2–Y2 pairs at 3.65 Å", "energy_meV_per_magnetic_atom": 2.5}, {"order": "spins opposed in none of the Y1–Y1 pairs at 3.54 Å, half at 3.60 Å and none of the Y2–Y2 pairs at 3.65 Å (0.2 μB on only half of the Y)", "energy_meV_per_magnetic_atom": 3.6}, {"order": "spins opposed in all of the Y1–Y1 pairs at 3.54 Å, none at 3.60 Å and none of the Y2–Y2 pairs at 3.65 Å", "energy_meV_per_magnetic_atom": 4.1}]}, "structure": {"cell": {"a": 3.599, "c": 12.388}, "sites": [["Y", "2g", 0, 0, 0.357], ["Y", "2h", 0.5, 0.5, 0.1475], ["Ag", "1a", 0, 0, 0], ["Zn", "1d", 0.5, 0.5, 0.5]], "relaxed_in": "r²SCAN", "starting_structure": "a calculated one from the Alexandria database"}, "ground_state": {"method": "r²SCAN", "program": "dft", "energy_above_hull_meV_per_atom": 33}, "notes_on_the_results": {"notes": ["By their coarse meshes of k-points, the list's energies can be several meV off.", "The magnetic order is undecided, since the lowest states are too close to rank with confidence. One of them has opposed spins and no net moment, and the values are for another.", "This is the lowest state found from 17 collinear starts. The list's distances and energies, per Y, are from rougher runs with fewer k-points, on the structure relaxed from parallel spins. With the two compared states relaxed and with the full k-points, the best other state lies 0.3 meV per Y higher. The list leaves out further states, from +9.8 up."]}}